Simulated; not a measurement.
{"material": "HfO2 with Ho on 12.5% of the cation sites and compensating vacancies on 3.12% of the O sites, stress-free", "series": ["HfO2 with 4 X on cation sites and 2 anion vacancies, in a cell of 32 formula units, stress-free: the element X changes", "Fluorite oxides with 4 Ho on cation sites and 2 anion vacancies, in a cell of 32 formula units, stress-free: the host changes", "HfO2 with 2n Ho on cation sites and n anion vacancies, in a cell of 32 formula units, stress-free: the number n changes"], "method": "Plane-wave PAW DFT in our DFT code, with static nuclei, in a neutral periodic cell of 32 formula units, Hf28Ho4O62. Structures were searched with the learned potential PET-MAD, which also proposed the steps, and relaxed on r²SCAN+rVV10's forces at the k-point (¼, ¼, ¼). Values in r²SCAN, PBEsol and LDA are each relaxed again in that functional, on its own lattice, and HSE06's are single points on the r²SCAN+rVV10 structures. Energies, gaps and charges are taken on four k-points that include Γ, after a search for lower electronic states, which also tries spin in the main method, and in the others if the gap is narrow. A gap is between the last filled and the first empty level there, a defect's included. The smooth cutoff is centred at 570 eV, or 510 eV in HSE06. The cell's edges are free and its angles held, but for the monoclinic phase's own. The polar phase's long axis is a, its polar and spacer layers alternate along b, and its polar axis is c. Space groups are those of the pure oxides. Each phase was tested for a plateau by relaxing its atoms further, towards 0.001 eV/Å, and then its cell if they moved, and any fall of over 0.5 meV per formula unit was kept. The cations are in one fixed quasi-random arrangement. The 4f shell of Ho is held in the core. Coordinations are Hoppe's effective ones, with their weighted bond lengths. PET-MAD tried each compensating vacancy or guest anion on each site in turn, separately in each stress-free phase. With several such vacancies that reaches only a few of their arrangements, so a phase's lowest one may lie several to tens of meV per formula unit under the one that is given. The search for the tetragonal phase leans against forms in which Hf and Zr lose their eighth bond, and of two searches for a sevenfold phase, one that keeps it whole is preferred to one that half collapses. Two cells' levels are lined up by the mean electrostatic potential at their O atoms. There is no vibrational, surface or interface energy.", "known_errors": ["The checks against measurements give mean differences, for r²SCAN+rVV10 unless another method is named. Our marks were set beforehand. A value's is in brackets, and changes between compositions or stresses have to be within 50% of their size, with 80% going the right way.", "The polar phase's lattice constants, against measured ones of HfO2 with Ce, Y or Zr and of ZrO2: 0.6% off on 16 values (mark 1%). This met our marks.", "The HSE06 gap, against a film of Hf0.5Zr0.5O2: 6% too high on 1 value (mark 10%). This met our marks.", "The tetragonal phase's energy over the monoclinic's at 0 K, against the heats of that change in hot HfO2 and ZrO2: 28% too high on 2 values (mark 30%); the change is 98% off. This missed our marks.", "Whether the dopants with which one lab found a high remanent polarisation (Y, La, Sr, Ba, Nd, Sm and Er) favour polar over monoclinic HfO2, at 6.25%, more than those with a low one (Al, Ga, In, Mg, Co and Ni): 42 of 42 pairs go the right way. This met our marks. The order within either group wasn't tested.", "Which way HfO2's phases move with more Y, Sr, Ba, Mg or Ce, against experiment: 5 of 6 go the right way. This met our marks. The wrong one is Mg's.", "Other dopants weren't checked, nor the effects of vacancies or strain.", "VASP's r²SCAN+rVV10 differs by 6% on 23 energies (of 36 meV per formula unit on average).", "In undoped crystals, on 33 energies (of 47 meV per formula unit on average), the differences from the RPA are 6% for r²SCAN+rVV10, 33% for r²SCAN, 13% for PBEsol, 35% for LDA and 50% for HSE06.", "A doped cell's stress-free phases are searched twice, the second time harder. So a lower form may remain.", "Another quasi-random arrangement of the dopants changed 84 energies between phases by 24% on average, and 28 meV per formula unit at most."], "doubts": ["Some of these results are doubtful; see the notes after them."], "energy_over_the_polar_phase_meV_per_formula_unit": {"monoclinic (P2₁/c)": {"r²SCAN+rVV10": -19.5, "r²SCAN": -35.2, "PBEsol": -33.7, "LDA": -21.4, "HSE06": -43.1, "methods_agree_on_the_sign": "yes"}, "antipolar orthorhombic (Pbca)": {"r²SCAN+rVV10": -4.8, "r²SCAN": -3.0, "PBEsol": -2.9, "LDA": -2.8, "HSE06": -1.3, "methods_agree_on_the_sign": "too close to tell"}, "tetragonal (P4₂/nmc)": {"r²SCAN+rVV10": -9.0, "r²SCAN": -2.8, "PBEsol": -8.2, "LDA": -20.1, "HSE06": -7.4, "methods_agree_on_the_sign": "yes"}}, "lowest_of_these": {"r²SCAN+rVV10": "monoclinic", "r²SCAN": "monoclinic", "PBEsol": "monoclinic", "LDA": "monoclinic or tetragonal (within 2 meV)", "HSE06": "monoclinic"}, "r²SCAN+rVV10_over_the_polar_phase_in_two_other_quasi_random_arrangements_searched_once_meV_per_formula_unit": [{"monoclinic": -17.5, "antipolar": -27.7, "tetragonal": -24.5}, {"monoclinic": -25.8, "antipolar": -10.4, "tetragonal": -10.1}], "changes": {"from": "HfO2, stress-free", "the monoclinic (P2₁/c) phase's energy over the polar phase's, in meV per formula unit": {"r²SCAN+rVV10": 24.7, "r²SCAN": 26.5, "PBEsol": 27.1, "LDA": 28.2, "HSE06": 26.2, "methods_agree_on_the_sign": "yes"}, "the antipolar orthorhombic (Pbca) phase's energy over the polar phase's, in meV per formula unit": {"r²SCAN+rVV10": 15.0, "r²SCAN": 13.0, "PBEsol": 13.8, "LDA": 15.8, "HSE06": 12.1, "methods_agree_on_the_sign": "yes"}, "the tetragonal (P4₂/nmc) phase's energy over the polar phase's, in meV per formula unit": {"r²SCAN+rVV10": -90.3, "r²SCAN": -85.5, "PBEsol": -83.5, "LDA": -88.4, "HSE06": -84.6, "methods_agree_on_the_sign": "yes"}, "the polar phase's gap, in eV": {"r²SCAN+rVV10": -0.72, "r²SCAN": -0.66, "PBEsol": -0.56, "LDA": -0.55, "HSE06": -0.73, "methods_agree_on_the_sign": "yes"}, "the polar phase's last filled and first empty levels, in eV": {"HSE06": [0.02, -0.71]}}, "phases": {"polar orthorhombic (Pca2₁)": {"search": "PET-MAD relaxed 171 starts, of which 164 kept this phase, and r²SCAN+rVV10 refined 18.", "r²SCAN+rVV10": {"a_b_c_A": [5.244, 5.056, 5.107], "volume_per_cation_site_A3": 33.86, "by_element": {"Ho": {"coordination": 6.8, "bond_A": 2.286, "bader_charge_e": 2.21}, "Hf": {"coordination": 6.5, "bond_A": 2.124, "bader_charge_e": 2.72}, "O": {"coordination": 3.4, "bond_A": 2.137, "bader_charge_e": -1.37}}, "mean_anion_shifts_from_fluorite_A": {"tetragonal_along_a": 0.31, "polar_along_c": 0.243, "antipolar_along_c": 0.24}, "rms_shift_from_the_pure_phase_A": 0.18}, "r²SCAN": {"a_b_c_A": [5.262, 5.068, 5.122]}, "PBEsol": {"a_b_c_A": [5.24, 5.055, 5.104]}, "LDA": {"a_b_c_A": [5.188, 5.015, 5.06]}, "gap_eV": {"r²SCAN+rVV10": 4.26, "r²SCAN": 4.32, "PBEsol": 3.82, "LDA": 3.82, "HSE06": 5.41}, "lowest_sites_found": [{"what": "anion vacancy", "bonded_sites": ["Hf", "Hf", "Ho"], "nearest_dopant_A": 2.0, "nearest_vacancy_A": 5.8}, {"what": "anion vacancy", "bonded_sites": ["Hf", "Hf", "Hf"], "nearest_dopant_A": 3.4, "nearest_vacancy_A": 5.8}]}, "monoclinic (P2₁/c)": {"search": "PET-MAD relaxed 171 starts, of which 170 kept this phase, and r²SCAN+rVV10 refined 18.", "r²SCAN+rVV10": {"a_b_c_A": [5.297, 5.14, 5.198], "angles_deg": [90.0, 90.0, 99.0], "volume_per_cation_site_A3": 34.95, "by_element": {"Ho": {"coordination": 6.6, "bond_A": 2.274, "bader_charge_e": 2.2}, "Hf": {"coordination": 6.5, "bond_A": 2.12, "bader_charge_e": 2.71}, "O": {"coordination": 3.4, "bond_A": 2.133, "bader_charge_e": -1.37}}}, "r²SCAN": {"a_b_c_A": [5.322, 5.161, 5.203], "angles_deg": [90.0, 90.0, 99.1]}, "PBEsol": {"a_b_c_A": [5.302, 5.145, 5.195], "angles_deg": [90.0, 90.0, 99.3]}, "LDA": {"a_b_c_A": [5.249, 5.098, 5.154], "angles_deg": [90.0, 90.0, 99.3]}, "gap_eV": {"r²SCAN+rVV10": 4.17, "r²SCAN": 4.22, "PBEsol": 3.68, "LDA": 3.65, "HSE06": 5.29}, "last_filled_and_first_empty_levels'_shifts_from_the_polar_phase_eV": {"HSE06": [-0.02, -0.13]}, "lowest_sites_found": [{"what": "anion vacancy", "bonded_sites": ["Hf", "Hf", "Ho"], "nearest_dopant_A": 2.1, "nearest_vacancy_A": 5.5}, {"what": "anion vacancy", "bonded_sites": ["Hf", "Hf", "Hf"], "nearest_dopant_A": 3.6, "nearest_vacancy_A": 5.5}]}, "antipolar orthorhombic (Pbca)": {"search": "PET-MAD relaxed 179 starts, of which 179 kept this phase, and r²SCAN+rVV10 refined 18.", "r²SCAN+rVV10": {"a_b_c_A": [5.243, 5.04, 5.108], "volume_per_cation_site_A3": 33.75, "by_element": {"Ho": {"coordination": 6.7, "bond_A": 2.283, "bader_charge_e": 2.21}, "Hf": {"coordination": 6.6, "bond_A": 2.126, "bader_charge_e": 2.72}, "O": {"coordination": 3.4, "bond_A": 2.137, "bader_charge_e": -1.37}}}, "r²SCAN": {"a_b_c_A": [5.255, 5.055, 5.123]}, "PBEsol": {"a_b_c_A": [5.24, 5.039, 5.105]}, "LDA": {"a_b_c_A": [5.195, 4.997, 5.06]}, "gap_eV": {"r²SCAN+rVV10": 4.32, "r²SCAN": 4.39, "PBEsol": 3.86, "LDA": 3.83, "HSE06": 5.45}, "last_filled_and_first_empty_levels'_shifts_from_the_polar_phase_eV": {"HSE06": [-0.07, -0.03]}, "lowest_sites_found": [{"what": "anion vacancy", "bonded_sites": ["Hf", "Hf", "Ho"], "nearest_dopant_A": 2.0, "nearest_vacancy_A": 5.2}, {"what": "anion vacancy", "bonded_sites": ["Hf", "Hf", "Hf"], "nearest_dopant_A": 3.5, "nearest_vacancy_A": 5.2}]}, "tetragonal (P4₂/nmc)": {"search": "PET-MAD relaxed 171 starts, of which 171 kept this phase, and r²SCAN+rVV10 refined 18.", "r²SCAN+rVV10": {"a_b_c_A": [5.103, 5.105, 5.125], "volume_per_cation_site_A3": 33.37, "by_element": {"Ho": {"coordination": 7.8, "bond_A": 2.334, "bader_charge_e": 2.23}, "Hf": {"coordination": 6.7, "bond_A": 2.135, "bader_charge_e": 2.73}, "O": {"coordination": 3.5, "bond_A": 2.154, "bader_charge_e": -1.38}}, "rms_shift_from_the_pure_phase_A": 0.26, "share_of_Hf_and_Zr_with_eight_bonds_of_those_that_vacancies_allow": 0.67}, "r²SCAN": {"a_b_c_A": [5.116, 5.119, 5.142]}, "PBEsol": {"a_b_c_A": [5.1, 5.098, 5.125]}, "LDA": {"a_b_c_A": [5.053, 5.055, 5.07]}, "gap_eV": {"r²SCAN+rVV10": 4.84, "r²SCAN": 4.86, "PBEsol": 4.33, "LDA": 4.27, "HSE06": 6.01}, "last_filled_and_first_empty_levels'_shifts_from_the_polar_phase_eV": {"HSE06": [0.01, 0.61]}, "lowest_sites_found": [{"what": "anion vacancy", "bonded_sites": ["Hf", "Hf", "Hf", "Hf"], "nearest_dopant_A": 4.2, "nearest_vacancy_A": 6.3}, {"what": "anion vacancy", "bonded_sites": ["Hf", "Hf", "Hf", "Hf"], "nearest_dopant_A": 4.2, "nearest_vacancy_A": 6.3}]}, "non-polar orthorhombic (Pbcn)": {"search": "PET-MAD relaxed 395 starts, of which 142 kept this phase, and r²SCAN+rVV10 refined 18.", "not_found": "In r²SCAN+rVV10 it relaxed to a structure nearer to the tetragonal phase. It ended 0.32 Å rms from the pure tetragonal phase, with 2 atoms over 0.7 Å from its sites, and 21% of the way to the antipolar phase. That end lies at +19.2 meV per formula unit from the polar phase."}}, "r²SCAN+rVV10_structure_of_the_polar_phase": {"cell_A": [[10.489, 0.0, 0.0], [0.0, 10.112, 0.0], [0.0, 0.0, 10.214]], "fractional_positions": {"Ho": "0.0148 0.0037 0.9994; 0.2375 0.5174 0.2698; 0.5020 0.5122 0.4994; 0.4859 0.7444 0.7511", "Hf": "0.0167 0.0097 0.4940; 0.9847 0.2432 0.2457; 0.9815 0.2422 0.7511; 0.0201 0.5069 0.0031; 0.0081 0.5055 0.5059; 0.9827 0.7414 0.2486; 0.9797 0.7385 0.7500; 0.2353 0.0105 0.2498; 0.2358 0.0078 0.7400; 0.2598 0.2294 0.9818; 0.2648 0.2433 0.4995; 0.2315 0.5084 0.7515; 0.2654 0.7396 0.0007; 0.2405 0.7464 0.5161; 0.5190 0.0072 0.0010; 0.5235 0.0227 0.5177; 0.5034 0.2345 0.2549; 0.4879 0.2477 0.7574; 0.5174 0.5065 0.9929; 0.4909 0.7379 0.2318; 0.7390 0.0044 0.2501; 0.7388 0.0083 0.7523; 0.7678 0.2426 0.0012; 0.7712 0.2448 0.4971; 0.7309 0.5081 0.2490; 0.7329 0.5097 0.7468; 0.7688 0.7352 0.9940; 0.7618 0.7398 0.4964", "O": "0.1428 0.1495 0.1234; 0.1201 0.1511 0.3719; 0.1345 0.1413 0.6185; 0.1243 0.1456 0.8621; 0.0787 0.4031 0.1776; 0.1764 0.4148 0.4562; 0.0628 0.4095 0.6885; 0.1862 0.4058 0.9343; 0.1292 0.6536 0.1263; 0.1038 0.6464 0.3845; 0.1213 0.6405 0.6322; 0.1156 0.6391 0.8772; 0.0713 0.9097 0.1905; 0.1846 0.9140 0.4218; 0.0785 0.8964 0.6613; 0.1897 0.8957 0.9040; 0.3859 0.1376 0.1262; 0.3779 0.0937 0.3797; 0.3886 0.1262 0.6258; 0.3687 0.0961 0.8724; 0.3931 0.3560 0.3701; 0.3207 0.3472 0.6729; 0.4271 0.3378 0.9316; 0.3883 0.6012 0.1265; 0.3676 0.6742 0.3817; 0.3583 0.6130 0.6281; 0.3637 0.6008 0.8813; 0.3235 0.8507 0.1752; 0.3401 0.8741 0.6326; 0.4351 0.8385 0.9458; 0.6412 0.1388 0.1272; 0.6233 0.1422 0.3799; 0.6375 0.1522 0.6250; 0.6159 0.1435 0.8775; 0.5624 0.4023 0.1674; 0.6730 0.3962 0.4142; 0.5670 0.4111 0.6871; 0.6818 0.4036 0.9246; 0.6335 0.6399 0.1193; 0.6158 0.6480 0.3636; 0.6365 0.6435 0.6194; 0.6256 0.6383 0.8759; 0.5671 0.9141 0.1808; 0.6594 0.9002 0.4263; 0.5752 0.9250 0.6809; 0.6825 0.9080 0.9291; 0.8815 0.1101 0.1311; 0.8675 0.1042 0.3767; 0.8877 0.1042 0.6248; 0.8623 0.1136 0.8726; 0.8198 0.3452 0.1768; 0.9321 0.3409 0.4236; 0.8195 0.3438 0.6710; 0.9364 0.3377 0.9320; 0.8831 0.6045 0.1241; 0.8603 0.6032 0.3748; 0.8785 0.6076 0.6246; 0.8695 0.5962 0.8732; 0.8178 0.8405 0.1726; 0.9237 0.8456 0.4236; 0.8189 0.8430 0.6741; 0.9261 0.8310 0.9185"}}, "notes_on_the_results": {"doubts": ["The cell that is listed as tetragonal is so only on average. It has distorted with the cell's own period, and only 67% of the Hf and Zr that could have eight bonds keep them. An undistorted tetragonal phase would lie higher."]}, "run_times": ["one phase's search with PET-MAD, and its r²SCAN+rVV10 relaxations in our DFT code, 20 runs (94 atoms): 897 to 8,672 s each on 8 vCPUs (AMD EPYC, AMD EPYC 9755, Intel Xeon, Intel Xeon 6975P-C, Intel Xeon Platinum 8488C).", "tighter r²SCAN+rVV10 relaxations of the phases in our DFT code, 12 runs (94 atoms): 69 to 116 s each on 8 vCPUs (AMD EPYC 9755).", "r²SCAN+rVV10 single points in our DFT code, with a search for lower electronic states and Bader charges (94 atoms): 2,117 s on 8 vCPUs (AMD EPYC 9755).", "the phases, bands and saddle relaxed again in r²SCAN, in our DFT code, with steps from PET-MAD (94 atoms): 2,624 s on 8 vCPUs (AMD EPYC 9755).", "tighter r²SCAN relaxations of the phases in our DFT code (94 atoms): 405 s on 8 vCPUs (AMD EPYC 9755).", "r²SCAN single points in our DFT code, with a search for lower electronic states (94 atoms): 930 s on 8 vCPUs (AMD EPYC 9755).", "the phases, bands and saddle relaxed again in PBEsol, in our DFT code, with steps from PET-MAD (94 atoms): 1,723 s on 8 vCPUs (AMD EPYC 9755).", "tighter PBEsol relaxations of the phases in our DFT code (94 atoms): 211 s on 8 vCPUs (AMD EPYC 9755).", "PBEsol single points in our DFT code, with a search for lower electronic states (94 atoms): 545 s on 8 vCPUs (AMD EPYC 9755).", "the phases, bands and saddle relaxed again in LDA, in our DFT code, with steps from PET-MAD (94 atoms): 1,745 s on 8 vCPUs (AMD EPYC 9755).", "tighter LDA relaxations of the phases in our DFT code (94 atoms): 273 s on 8 vCPUs (AMD EPYC 9755).", "LDA single points in our DFT code, with a search for lower electronic states (94 atoms): 575 s on 8 vCPUs (AMD EPYC 9755).", "HSE06 single points in our DFT code, with a search for lower electronic states, 2 runs (94 atoms): 15 to 74 s each on one H100.", "r²SCAN+rVV10 single points in our DFT code, with a search for lower electronic states, 2 runs (94 atoms): 262 to 333 s each on 8 vCPUs (AMD EPYC 9755)."]}